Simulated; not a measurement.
{"formula": "Y12Co6Pb", "space_group": "Im-3", "property": "Bader charges", "method": {"name": "r²SCAN, with Bader's analysis of the density", "program": "our DFT code", "known_error": "In our tests on over 100 crystals, our DFT code's and VASP's mean charges of an element differed by 0.01 e in the median, and by about 0.3 e at most, in perchlorates, where our DFT code's match a calculation with all the electrons."}, "notes": ["A Bader charge is not an oxidation state: in a salt it's usually smaller, and in an alloy it also counts how the atoms share the space.", "Our own script averages the atoms' charges, and gives any maximum of the density on a bond between two like atoms of a non-metal or metalloid to those atoms.", "Electrons between the atoms, as in an electride, count as an atom's unless the density has a maximum there.", "The values leave out spin–orbit coupling.", "The remaining notes are on the crystal's structure and ground state.", "r²SCAN puts the magnetic metals Cr, Fe and Co too low in energy beside many of their compounds, so one that has been made can seem unstable, most of all where that element is among its competing phases.", "r²SCAN can give a metal moments that are too large, or that the real one lacks, and can choose the wrong order."], "structure": {"cell": {"a": 9.744}, "sites": [["Y", "24g", 0, 0.1935, 0.3032], ["Co", "12e", 0.1105, 0, 0.5], ["Pb", "2a", 0, 0, 0]], "relaxed_in": "r²SCAN", "starting_structure": "a calculated one from the Materials Cloud three-dimensional crystals database, as copied in the data set Massive Atomic Diversity"}, "values": {"mean_charges_e": {"Y": 1.25, "Co": -1.87, "Pb": -2.33}, "mean_basin_volumes_Å3": {"Y": 20.1, "Co": 26.4, "Pb": 48.5}, "electrons_outside_the_atoms_per_formula_unit": 1.44}, "ground_state": {"method": "r²SCAN", "program": "our DFT code", "energy_above_hull_meV_per_atom": 13, "magnetic_order": "ferrimagnetic"}, "notes_on_the_results": {"notes": ["The density has maxima away from the nuclei, whose 1.44 electrons per formula unit belong to no atom.", "The basins leave out 3% of the cell, where the density is under 0.001 electrons per bohr³ or belongs to no atom."]}, "run_times": {"this_property": ["Our DFT code, r²SCAN single point with Bader charges (19 atoms, 6×6×6 k-mesh, spin-polarised): 72 s on 16 vCPUs (Intel Xeon)."]}}